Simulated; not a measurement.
{"formula": "Ir3Te4Se2", "space_group": "C2/m", "property": "optical response and colour of a metal", "method": {"name": "r²SCAN", "program": "dft", "known_error": "In our tests on 21 metals, its reflectance near 633 nm missed the measured one by 4 percentage points in the median, but by 19 to 28 in copper, TiN and AuAl₂, and in an earlier test by 38 in VN."}, "notes": ["The spectrum is that of independent particles, without local fields or spin–orbit coupling. The free electrons' damping isn't calculated, but taken as 0.1 eV. The transitions between bands are smeared by 0.1 eV, and their lifetimes, which would smooth peaks and dips, are left out.", "A reflectance is a flat surface's at normal incidence, and the colour is that of its mirror reflection in daylight. They and ε are means over polarisations. The film is free-standing and has that mean ε, and the sunlight is AM1.5G. The sphere is far smaller than the wavelength, and a value for a range is a mean over photon energy.", "The lowest plasmon is taken as the first energy at which ε₁ rises through zero with an ε₂ under 2, or under 5 if that zero is sharp. The strongest peak of energy loss can lie far higher. Over 8 eV ε₁ often grazes zero, so the plasmon can be many eV wide, and another zero could have counted. Its energy hasn't been tested against measurement."], "caution": "The crystal's structure or ground state is in some doubt; see the notes after the results.", "values": {"unscreened_plasma_energy_of_free_electrons_eV": 2.01, "least_unscreened_plasma_energy_over_polarisations_eV": 1.45, "polarisation_of_plasmon_and_onset": "in the direction in which the crystal conducts best", "lowest_plasmon_eV": 20.4, "interband_onset_eV": null, "reflectance_percent": {"450 nm": 49, "550 nm": 46, "633 nm": 44, "650 nm": 43}, "permittivity_at_633_nm": {"ε1": 16, "ε2": 13}, "interband_ε2": {"0.5 eV": 13, "0.75 eV": 16, "1 eV": 18, "1.25 eV": 15, "1.5 eV": 12, "2 eV": 14, "3 eV": 18, "5 eV": 9.3}, "colour_CIELAB": {"L*": 74, "a*": -2, "b*": -3, "C*": 3}, "sunlight_absorbed_by_an_opaque_piece_percent": 55, "daylight_through_a_10_nm_film_percent": 25, "width_of_hyperbolic_range_eV": 0.08, "absorption_of_a_small_sphere_in_water_um2_per_um3": {"400 to 700 nm": 8.6, "700 to 1350 nm": 3.6}, "mean_interband_ε2_from_800_to_2500_nm": 15}, "structure": {"cell": {"a": 19.446, "b": 3.95, "c": 5.412, "beta": 90.26}, "sites": [["Ir", "2a", 0, 0, 0], ["Ir", "4i", 0.3365, 0, 0.4919], ["Te", "4i", 0.1263, 0, 0.7971], ["Te", "4i", 0.4547, 0, 0.7166], ["Se", "4i", 0.2183, 0, 0.2827]], "relaxed_in": "r²SCAN", "starting_structure": "a calculated one from the Open Quantum Materials Database"}, "ground_state": {"method": "r²SCAN", "program": "dft", "energy_above_hull_meV_per_atom": 40, "magnetic_order": "none"}, "notes_on_the_results": {"notes": ["The free electrons' plasma energy is 2.01 eV (2.3 at 30° from c, 2.2 along b and 1.4 at 29° from a). The plasmon is given for light polarised in the direction in which the crystal conducts best. That polarisation's ε₁ first rises through zero at 0.32 eV, but with an ε₂ of 22 that is too damped to count as a plasmon. The lowest zero that is sharp, or has little loss, is the plasmon at 20.40 eV.", "Up to 8 eV, the mean ε₂ of the transitions between bands has local peaks of 18 at 1.0 eV and 19 at 2.9 eV. For light polarised in the direction in which the crystal conducts best, the ε₂ of the transitions between bands is already over 1 at 0.3 eV, the lowest energy that is looked at, so no onset is given. A clear window, in which it stays under 1 just above the plasmon, is looked for only where the plasmon lies under 5 eV.", "At 633 nm, depending on the polarisation, the reflectance runs from 42 to 45%, a contrast of 3 points.", "The absorption of a small sphere of it in water has no strong, clear peak between 0.5 and 5 eV, but rises to 55 μm² per μm³ by 5 eV. The sphere's plasmon needs ε₁ near −3.5 and a small ε₂.", "From 0.3 eV, the lowest energy that is looked at, to 0.38 eV the crystal is hyperbolic: ε₁ is negative for one polarisation and positive for another, and in both larger in size than ε₂. The loss matters least at 0.31 eV, where ε is −25 + 15i along b and 23 + 13i along a. Its upper end is set by the negative ε₁, and just beyond it ε is −8.3 + 8.4i along b.", "The remaining notes are on the crystal's structure and ground state.", "The crystal lies 40 meV per atom above another structure of this formula, one from OQMD in space group C2/m too but with its atoms arranged differently."]}, "run_times": {"this_property": ["r²SCAN single point with independent-particle optics (9 atoms, 336 k-points, 168-point k-mesh for the optics, 148 bands, k·p interpolation between the k-points): 31 s on 16 vCPUs (AMD EPYC)."]}}